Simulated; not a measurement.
{"step": "C2H5* → CH3CH* + H*", "face": "Al₃Ti(110)", "about": "Part of a network of reactions for the thermal atomic layer deposition of Al3Ti on itself. The slab was cut from the crystal at rev-vdW-DF2's lattice (a = 3.833, c = 8.610 Å), and is 8.1 Å thick, with its lowest 57% of atoms held and Al outermost. In rev-vdW-DF2 it had the lowest surface energy of 23 endings of 9 low-index faces that aren't polar, each in its smallest cell, at chemical potentials midway between those of the film's equilibria with its two neighbouring solids. In rev-vdW-DF2's tests of this slab with Cl, CO and an adatom, a finer k-mesh than the energies' moved an energy of adsorption by up to 0.03 eV (1.9%), a wider cell (where the site was the same) by 0.007 eV (0.5%), and more held layers by 0.07 eV (4.5%), where the percentages are of those energies' mean size.", "method": "Plane-wave PAW DFT in our DFT code. rev-vdW-DF2 made the structures and vibrations, from starts that learned potentials proposed, and r²SCAN+rVV10, optB88-vdW and RPBE are single points on those structures. optB88-vdW is close kin to rev-vdW-DF2, so their agreement shows little, and RPBE has no dispersion, so it binds large fragments too weakly. A star marks what is adsorbed. Each fragment is alone in its cell on a clean face, where a film that grows is crowded and rough. Energies are electronic, with no zero-point energy unless they say so. The slab is Al66Ti18, with its lowest 48 atoms held, in a cell of 1.40 nm² by 25 Å, with a dipole correction. Its k-mesh is 2×2 shifted for structures and 3×3 shifted for energies, which are extrapolated from a Gaussian smearing of 0.2 eV. Each energy had a search for lower electronic states. rev-vdW-DF2's also tested for a magnet, and the other methods have spin only where it found one. Wavenumbers are with the slab held still, so by the reduced mass the stretch of a bond to one of its atoms is too low, by up to about half where that atom is much the lighter. Reactants and products are each at their lowest found, and apart, from runs that aren't among those timed here. Atoms count as bonded within 1.22 times the sum of their covalent radii plus 0.1 Å, and hollows of different stacking aren't told apart.", "search": "The learned potential PET-MAD began 18 scans and 40 guesses with the bonds half made, and refined the lowest, which it also tried at 24 other places. Another learned potential climbed from 32 copies of the lowest tops. DFT tried 3 of the lowest paths, and a lower one may exist. Moves between sites and conformers are taken to be faster than the step. One calculator jumped between all these structures, which is the likely cause of any warning on its trajectory's energy.", "known_errors": ["Against 15 barriers of small molecules on Ru, Rh, Ir and NiAl, derived from measurements (three are those of functionals that match molecular beams, one of them RPBE), the mean absolute error was 0.41 eV (46% of the mean size) in rev-vdW-DF2, 0.50 (55%) in r²SCAN+rVV10, 0.35 (39%) in optB88-vdW and 0.16 (18%) in RPBE. On average rev-vdW-DF2 put the 7 from the gas 0.56 eV (77%) too low, the 5 splittings on the surface 0.29 eV (31%) too low and the 3 recombinations 0.28 eV (22%) too high. In rev-vdW-DF2, 29 differences between them of over 0.2 eV (0.87 on average) were 58% off, and 86% had the right sign. So rev-vdW-DF2 missed our pass mark (0.2 eV and 25%, with differences under 50% off and 85% right in sign). RPBE met it. Trends between faces are barely tested. No measured case had a halogen, a precursor or a large ligand, or was on Mo or a silicide.", "A random 162 steps were searched again on PET-MAD alone, about three times as hard and from another seed. In rev-vdW-DF2 its top was over 0.1 eV lower (about 14% of a typical barrier) in 24, and that much higher in 11. Only 10 of the lower ones were converged saddles that lead to the products, and those were at most 0.5 eV lower.", "As a test of the program alone, VASP made r²SCAN+rVV10 single points on the same structures for 1099 steps of smaller fragments without spin. Its barriers differed from our DFT code's by a mean 0.004 eV (0.6% of their mean size), and by at most 0.03."], "outcome": "The top is a saddle that was converged on DFT's forces, with a negative curvature along its mode. DFT relaxations from its two sides gave the structures before and after it. Those could stop at 0.05 eV/Å, so either may be a shelf and no true minimum.", "top_above_the_reactants_eV": {"rev-vdW-DF2": 1.03, "r²SCAN+rVV10": 1.01, "optB88-vdW": 1.13, "RPBE": 1.39, "range": "0.38 eV, 33% of their mean size (0.12 eV without RPBE)"}, "reaction_energy_eV": {"rev-vdW-DF2": 0.23, "r²SCAN+rVV10": 0.23, "optB88-vdW": 0.26, "RPBE": 0.58, "range": "0.35 eV, 108% of their mean size (0.03 eV without RPBE)", "signs": "agree"}, "rates": {"about": "By transition-state theory, at kT/h over the highest in free energy of the top and the two sides, with no tunnelling, diffusion or count of equivalent paths. Where two fragments meet, a constant is per site, and is to be multiplied by both coverages. The adsorbate's atoms vibrate harmonically on a rigid slab, with imaginary modes and those under 50 cm⁻¹ raised to that, which understates the entropy of what is loosely bound.", "°C": [200, 300, 400], "forward": {"rev-vdW-DF2_zero_point_change_to_the_top_eV": -0.19, "rev-vdW-DF2_prefactor_over_the_top_at_300_°C_per_s": "9.1e+11", "log10_rate_constant_per_s": {"rev-vdW-DF2": [3.0, 4.6, 5.7], "r²SCAN+rVV10": [3.2, 4.7, 5.9], "optB88-vdW": [1.9, 3.7, 5.0], "RPBE": [-0.8, 1.5, 3.1], "range": [4.0, 3.2, 2.8], "range_without_RPBE": [1.3, 1.0, 0.9]}}, "backward": {"rev-vdW-DF2_zero_point_change_to_the_top_eV": -0.04, "rev-vdW-DF2_prefactor_over_the_top_at_300_°C_per_s": "7.7e+12", "log10_rate_constant_per_s": {"rev-vdW-DF2": [4.8, 6.3, 7.3], "r²SCAN+rVV10": [5.0, 6.4, 7.4], "optB88-vdW": [4.0, 5.6, 6.7], "RPBE": [4.7, 6.2, 7.2], "range": [1.0, 0.8, 0.7], "range_without_RPBE": [1.0, 0.8, 0.7]}}}, "in_rev-vdW-DF2": {"apart": {"C2H5*": "C to 1 Al", "CH3CH*": "C to 2 Al and 1 Ti; H to 1 Ti", "H*": "H to 2 Al and 1 Ti"}, "along_the_path": {"before": {"eV_against_the_top_on_the_structures_mesh": -1.06, "parting_C1–H2_Å": 1.1, "bonded": "C to 1 Al"}, "top": {"eV_against_the_top_on_the_structures_mesh": 0.0, "parting_C1–H2_Å": 1.7, "bonded": "C to 2 Al and 1 Ti; H to 1 Al and 1 Ti; H to 1 Al"}, "after": {"eV_against_the_top_on_the_structures_mesh": -0.76, "parting_C1–H2_Å": 3.27, "bonded": "C to 2 Al; H to 2 Al and 1 Ti"}}, "at_the_top": {"bonds_to_the_slab_Å": {"C1–Al(s)": [2.04, 2.18], "C1–Ti(s)": [2.45], "H2–Ti(s)": [1.85], "H2–Al(s)": [1.94], "H3–Al(s)": [1.92]}, "own_bonds_Å": {"C1–H3": 1.14, "C1–C4": 1.54, "C4–H5": 1.1, "C4–H6": 1.11, "C4–H7": 1.1}, "bader_charge_e": -1.72, "bader_charges_e": {"C1": -1.15, "H2": -0.48, "H3": -0.11, "C4": 0.03, "H5": 0.01, "H6": -0.01, "H7": -0.01}, "work_function_eV": {"clean": 4.3, "with_it": 4.07}, "d_band_centre_of_the_bonded_atoms_when_clean_eV": 1.23, "largest_move_of_a_slab_atom_Å": 0.12, "wavenumbers_cm-1": "780i 135 140 197 233 303 428 493 727 945 981 1003 1344 1372 1414 1421 1431 2574 2874 2949 2983", "structure_Å": "C1 0.00 0.00 1.05; H2 0.66 -1.48 0.53; H3 0.97 0.29 1.57; C4 -0.76 -0.61 2.25; H5 -0.82 0.09 3.10; H6 -0.25 -1.53 2.61; H7 -1.78 -0.90 1.97; Ti(s) 0.07 -1.05 -1.16; Al(s) 1.46 1.18 -0.06; Al(s) -1.33 1.19 0.06; Al(s) 1.40 -3.19 -0.01"}}, "run_times": ["a search for a fragment's poses with the learned potential PET-MAD (91 atoms): 282 s on 16 vCPUs (Intel Xeon).", "a search for a step's saddles with the learned potential PET-MAD (91 atoms): 579 s on 16 vCPUs (AMD EPYC).", "rev-vdW-DF2 search for a saddle and its ends in our DFT code, with the learned potential PET-MAD choosing the steps (91 atoms): 1,623 s on 16 vCPUs (Intel Xeon).", "rev-vdW-DF2 relaxation of a slab in our DFT code (84 atoms): 22 s on 16 vCPUs (AMD EPYC).", "rev-vdW-DF2 single point on a slab in our DFT code, with a search for lower electronic states, 3 runs (84 to 91 atoms): 16 to 228 s each on 16 vCPUs (AMD EPYC).", "r²SCAN+rVV10 single point on a slab in our DFT code, with a search for lower electronic states, 2 runs (84 to 91 atoms): 87 to 266 s each on 16 vCPUs (AMD EPYC, Intel Xeon).", "optB88-vdW single point on a slab in our DFT code, with a search for lower electronic states, 2 runs (84 to 91 atoms): 23 to 83 s each on 16 vCPUs (AMD EPYC, Intel Xeon).", "RPBE single point on a slab in our DFT code, with a search for lower electronic states, 2 runs (84 to 91 atoms): 21 to 25 s each on 16 vCPUs (AMD EPYC).", "searches for saddles and their ends with a learned potential, and not DFT (91 atoms): 19 s on one shared H100.", "rev-vdW-DF2 force constants of an adsorbate by finite differences in our DFT code, 2 runs (91 atoms): 207 to 263 s each on 16 vCPUs (AMD EPYC)."]}